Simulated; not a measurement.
{"formula": "Au5Zn6", "space_group": "Immm", "property": "Mössbauer parameters", "of": {"nucleus": "197Au"}, "method": {"name": "r²SCAN", "program": "dft", "known_error": "Those of linear gold(I) were 11 to 38% too small, and those of square-planar gold(III) up to 1.9 mm/s off, most of all where the measured one is near zero."}, "notes": ["Spin–orbit coupling is left out, which can move the gradients at and beside Au. In our tests it moved some heavy elements' by next to nothing, and Bi's in Bi₂Se₃ by over half.", "Where the asymmetry is near 1, the signs and Vzz's axis say little.", "The line was fitted to shifts from −1.47 to +2.45 mm/s, so one outside that range may be further off."], "caution": "Some of these results are doubtful; see the notes after them.", "structure": {"cell": {"a": 4.306, "b": 6.499, "c": 12.782}, "sites": [["Au", "2a", 0, 0, 0], ["Au", "4i", 0, 0, 0.3336], ["Au", "4j", 0.5, 0, 0.1714], ["Zn", "4h", 0, 0.2342, 0.5], ["Zn", "8l", 0, 0.2652, 0.1541]], "relaxed_in": "r²SCAN", "starting_structure": "a calculated one from the Alexandria database"}, "values": {"sites": {"Au1": {"isomer_shift_mm_per_s": null, "quadrupole_splitting_mm_per_s": -0.96, "Vzz_1e21_V_per_m2": -8.64, "asymmetry": 0.56, "Vzz_axis": "along b"}, "Au2": {"isomer_shift_mm_per_s": null, "quadrupole_splitting_mm_per_s": 0.62, "Vzz_1e21_V_per_m2": 5.38, "asymmetry": 0.74, "Vzz_axis": "along b"}, "Au3": {"isomer_shift_mm_per_s": null, "quadrupole_splitting_mm_per_s": 0.64, "Vzz_1e21_V_per_m2": 5.35, "asymmetry": 0.92, "Vzz_axis": "along b"}}}, "ground_state": {"method": "r²SCAN", "program": "dft", "energy_above_hull_meV_per_atom": 16, "magnetic_order": "none"}, "notes_on_the_results": {"notes": ["The parameters are for atoms at rest. Velocities are for the γ ray of 77.3 keV. The splitting has the sign of eQVzz, for the ground level's tabulated quadrupole moment Q of +547 mb (Stone, IAEA, INDC(NDS)-0833, 2021). A site's number counts its element's sites in the structure's order.", "At Au1 the isomer shift comes out as +2.77 mm/s.", "At Au2 the isomer shift comes out as +3.21 mm/s.", "At Au2, a coarser mesh of k-points changes the quadrupole splitting by 0.08 mm/s.", "At Au3 the isomer shift comes out as +1.42 mm/s.", "At Au3, a coarser mesh of k-points changes the quadrupole splitting by 0.03 mm/s.", "By Löwdin's projections in the DFT code, Au1's d orbitals hold 9.77 electrons, and dxy + dx²−y² − (dxz + dyz)/2 − dz² is +0.01, with z along the axis of Vzz; Au2's d orbitals hold 9.78 electrons, and dxy + dx²−y² − (dxz + dyz)/2 − dz² is 0.00, with z along the axis of Vzz; Au3's d orbitals hold 9.79 electrons, and dxy + dx²−y² − (dxz + dyz)/2 − dz² is −0.01, with z along the axis of Vzz. These counts move charge from anions to cations, so they compare only between sites with like neighbours, and to about 0.03 electron. A positive imbalance makes Vzz more positive, but uneven p orbitals, which aren't counted, often outweigh it.", "The isomer shift is against a source in Pt, from the density at the nucleus by a straight line that is fitted to the measured shifts of 12 sites. It misses those by nearly a fifth of their range, so the shift isn't given as a value."]}, "run_times": {"this_property": ["r²SCAN single point with electric field gradients (11 atoms, 1,080 k-points): 63 s on 4 vCPUs (Intel Xeon).", "r²SCAN single point with electric field gradients on a coarser k-mesh as a check (11 atoms, 480 k-points): 24 s on 4 vCPUs (Intel Xeon).", "r²SCAN single point (11 atoms, 480 k-points): 43 s on 4 vCPUs (AMD EPYC).", "Together these used 8.7 vCPU-minutes."]}}